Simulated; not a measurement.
{"formula": "HfFe4Ga", "space_group": "F-43m", "property": "electric field gradients and quadrupole couplings", "method": {"name": "r²SCAN", "program": "dft", "known_error": "In our tests on 74 crystals, none a known magnet or with a U, 83 quadrupole couplings lay typically 10% from the measured ones, but small ones can be far off, and in four salts with nearly degenerate d orbitals Fe's Mössbauer splittings were mostly 1.6 to 3 times too large."}, "notes": ["The gradients are for atoms at rest. Vzz is the tensor's principal value of largest size.", "Spin–orbit coupling is left out, which can move the gradients at and beside Hf. In our tests it moved some heavy elements' by next to nothing, and Bi's in Bi₂Se₃ by over half.", "The gradients are those of the magnetic state, whose order, uneven filling of the orbitals or slight distortion can give a site a gradient or an asymmetry that the structure's symmetry forbids. Where it makes a site's atoms differ, the largest is given.", "The remaining notes are on the crystal's structure and ground state.", "r²SCAN puts the magnetic metals Cr, Fe and Co too low in energy beside many of their compounds, so one that has been made can seem unstable, most of all where that element is among its competing phases.", "r²SCAN can give a metal moments that are too large, or that the real one lacks, and can choose the wrong order."], "structure": {"cell": {"a": 6.869}, "sites": [["Hf", "4a", 0, 0, 0], ["Fe", "16e", 0.6253, 0.6253, 0.6253], ["Ga", "4c", 0.25, 0.25, 0.25]], "relaxed_in": "r²SCAN", "starting_structure": "a calculated one from the Alexandria database"}, "values": {"sites": {"Hf": {"Vzz_1e21_V_per_m2": 0.0}, "Fe": {"Vzz_1e21_V_per_m2": -8.24, "asymmetry": 0.0, "Vzz_axis": "along ⟨111⟩"}, "Ga": {"Vzz_1e21_V_per_m2": 0.0}}}, "ground_state": {"method": "r²SCAN", "program": "dft", "energy_above_hull_meV_per_atom": 88, "magnetic_order": "ferrimagnetic"}, "notes_on_the_results": {"notes": ["Among the atoms of Fe, Vzz lies along 4 different directions.", "By Löwdin's projections, Fe's d orbitals hold 6.80 electrons, and dxy + dx²−y² − (dxz + dyz)/2 − dz² is −0.12, with z along the axis of Vzz. These counts move charge from anions to cations, so they compare only between sites with like neighbours, and to about 0.03 electron. A positive imbalance makes Vzz more positive, but uneven p orbitals, which aren't counted, often outweigh it."]}, "run_times": {"this_property": ["r²SCAN single point with electric field gradients (6 atoms, 17×17×17 k-mesh, spin-polarised): 65 s on 16 vCPUs (AMD EPYC).", "r²SCAN single point with electric field gradients (6 atoms, 13×13×13 k-mesh, spin-polarised): 73 s on 4 vCPUs (AMD EPYC).", "r²SCAN single point (6 atoms, 10×10×10 k-mesh, spin-polarised): 46 s on 4 vCPUs (AMD EPYC).", "Together these used 25 vCPU-minutes."]}}